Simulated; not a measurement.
{"formula": "InV2Cl6", "space_group": "P-31m", "property": "Bader charges", "method": {"name": "r²SCAN+U+rVV10 (U = 1 eV on V), with Bader's analysis of the density", "program": "our DFT code", "known_error": "In our tests on over 100 crystals, our DFT code's and VASP's mean charges of an element differed by 0.01 e in the median, and by about 0.3 e at most, in perchlorates, where our DFT code's match a calculation with all the electrons."}, "notes": ["A Bader charge is not an oxidation state: in a salt it's usually smaller, and in an alloy it also counts how the atoms share the space.", "Our own script averages the atoms' charges, and gives any maximum of the density on a bond between two like atoms of a non-metal or metalloid to those atoms.", "Electrons between the atoms, as in an electride, count as an atom's unless the density has a maximum there.", "The remaining notes are on the crystal's structure and ground state.", "r²SCAN+U+rVV10 can choose the wrong magnetic order, or give one to a crystal that really has none."], "caution": "The crystal's structure or ground state is in some doubt; see the notes after the results.", "values": {"mean_charges_e": {"In": 1.2, "V": 1.49, "Cl": -0.7}, "mean_basin_volumes_Å3": {"In": 21.4, "V": 10.9, "Cl": 27.9}}, "structure": {"cell": {"a": 6.381, "c": 5.977}, "sites": [["In", "1a", 0, 0, 0], ["V", "2d", "1/3", "2/3", 0.5], ["Cl", "6k", 0.3654, 0, 0.2658]], "relaxed_in": "r²SCAN+U+rVV10 (U = 1 eV on V)", "starting_structure": "a calculated one from the Alexandria database"}, "ground_state": {"method": "r²SCAN+U+rVV10", "program": "our DFT code", "energy_above_hull_meV_per_atom": 81, "magnetic_order": "ferromagnetic"}, "notes_on_the_results": {"notes": ["The remaining notes are on the crystal's structure and ground state.", "The crystal comes out as a metal with its U, which suits insulators: a U favours moments, and an order of charges or orbitals that would open a gap can be missed."]}, "run_times": {"this_property": ["Our DFT code, r²SCAN+U+rVV10 single point with Bader charges (9 atoms, 448 k-points, spin-polarised): 71 s on 16 vCPUs (Intel Xeon)."]}}